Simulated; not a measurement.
{"formula": "PtCu2Zn5", "space_group": "I4/mmm", "property": "electric field gradients and quadrupole couplings", "method": {"name": "r²SCAN", "program": "dft", "known_error": "These runs use's own PAW data, which differ from the ground state's."}, "notes": ["The gradients are for atoms at rest. Vzz is the tensor's principal value of largest size. A coupling is the size of eQVzz/h, for the isotope's tabulated quadrupole moment Q (Stone, IAEA, INDC(NDS)-0833, 2021). A site's number counts its element's sites in the structure's order.", "Spin–orbit coupling is left out, which can move the gradients at and beside Pt. In our tests it moved some heavy elements' by next to nothing, and Bi's in Bi₂Se₃ by over half.", "We haven't compared a gradient at Pt with measurement, so the known error doesn't cover it."], "caution": "Some of these results are doubtful; see the notes after them.", "structure": {"cell": {"a": 3.879, "c": 14.054}, "sites": [["Pt", "2a", 0, 0, 0], ["Cu", "4e", 0, 0, 0.2496], ["Zn", "2b", 0, 0, 0.5], ["Zn", "8g", 0, 0.5, 0.1321]], "relaxed_in": "r²SCAN", "starting_structure": "a calculated one from the Alexandria database"}, "values": {"sites": {"Pt": {"Vzz_1e21_V_per_m2": -0.96, "asymmetry": 0.0, "Vzz_axis": "along c"}, "Cu": {"Vzz_1e21_V_per_m2": 2.04, "asymmetry": 0.0, "isotope": "63Cu", "quadrupole_coupling_size_MHz": 10.9, "highest_NQR_line_MHz": 5.43}, "Zn1": {"Vzz_1e21_V_per_m2": 4.9, "asymmetry": 0.0, "isotope": "67Zn", "quadrupole_coupling_size_MHz": 14.5, "highest_NQR_line_MHz": 4.34}, "Zn2": {"Vzz_1e21_V_per_m2": 1.52, "asymmetry": 0.44, "isotope": "67Zn", "quadrupole_coupling_size_MHz": 4.48, "highest_NQR_line_MHz": 1.3}}}, "ground_state": {"method": "r²SCAN", "program": "dft", "energy_above_hull_meV_per_atom": 20, "magnetic_order": "none"}, "notes_on_the_results": {"notes": ["By Löwdin's projections in the DFT code, Pt's d orbitals hold 9.38 electrons, and dxy + dx²−y² − (dxz + dyz)/2 − dz² is +0.01, with z along the axis of Vzz. These counts move charge from anions to cations, so they compare only between sites with like neighbours, and to about 0.03 electron. A positive imbalance makes Vzz more positive, but uneven p orbitals, which aren't counted, often outweigh it.", "The gradient at Pt is what is left of large parts that cancel.", "At Cu, Zn1 and Zn2, a coarser mesh of k-points may change the gradient by up to a quarter, or by 0.04 × 10²¹ V/m² where it is small."]}, "run_times": {"this_property": ["r²SCAN single point with electric field gradients (8 atoms, 3,888 k-points): 83 s on 4 vCPUs (Intel Xeon).", "r²SCAN single point with electric field gradients on a coarser k-mesh as a check (8 atoms, 1,728 k-points): 35 s on 4 vCPUs (Intel Xeon).", "r²SCAN single point (8 atoms, 972 k-points): 27 s on 4 vCPUs (AMD EPYC).", "Together these used 9.7 vCPU-minutes."]}}